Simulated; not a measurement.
{"formula": "TmMo2SbO9", "space_group": "C2/c", "property": "Mössbauer parameters", "of": {"nucleus": "121Sb"}, "method": {"name": "r²SCAN", "program": "our DFT code", "known_error": "In our tests its isomer shifts missed 16 measured ones by 0.5 mm/s on average, and its quadrupole couplings missed 83 measured ones of various elements, three of them Sb's, by 10% in the median."}, "notes": ["The parameters are for atoms at rest. Velocities are for the γ ray of 37.13 keV. The coupling is eQVzz, for the ground level's tabulated quadrupole moment Q of −543 mb (Stone, IAEA, INDC(NDS)-0833, 2021).", "The isomer shift is against InSb, from the density at the nucleus by a straight line that is fitted to the measured shifts of 16 sites. In our tests that line put InSb itself at +0.47 mm/s, and not at zero. How well it ranks similar crystals hasn't been tested. Any hyperfine field from the 4f moments of Tm is left out.", "Spin–orbit coupling is left out, which can move the gradients at and beside Sb. In our tests it moved some heavy elements' by next to nothing, and Bi's in Bi₂Se₃ by over half.", "The remaining notes are on the crystal's structure and ground state.", "Tm is calculated as trivalent, with its 4f electrons held in the core, so their moment and levels are left out. Its PAW file is pslibrary's, regenerated with an added f projector that was set by agreement with VASP.", "Tm's empty 4f level may really lie below the conduction band, and narrow the gap.", "The gap in r²SCAN is usually too narrow, unless a real 4f level lies inside it.", "The ground state's values with spin–orbit coupling are our DFT code's without it, plus the changes that VASP finds in r²SCAN, since our DFT code can't add it with our PAW files that hold 4f electrons in the core."], "values": {"sites": {"Sb": {"isomer_shift_mm_per_s": -3.78, "quadrupole_coupling_mm_per_s": 17.44, "Vzz_1e21_V_per_m2": -39.8, "asymmetry": 0.07, "Vzz_axis": "at 38° to its shortest bond (to O)"}}}, "structure": {"cell": {"a": 12.823, "b": 13.967, "c": 10.618, "beta": 123.99}, "sites": [["Tm", "4e", 0, 0.1265, 0.25], ["Tm", "4e", 0, 0.6701, 0.25], ["Mo", "8f", 0.1527, 0.1071, 0.0262], ["Mo", "8f", 0.246, 0.1883, 0.6947], ["Sb", "8f", 0.1353, 0.4807, 0.5333], ["O", "8f", 0.0183, 0.4408, 0.6019], ["O", "8f", 0.0814, 0.0134, 0.898], ["O", "8f", 0.082, 0.2154, 0.931], ["O", "8f", 0.1151, 0.2632, 0.2693], ["O", "8f", 0.1311, 0.0889, 0.1749], ["O", "8f", 0.1399, 0.1662, 0.5008], ["O", "8f", 0.1779, 0.2704, 0.7539], ["O", "8f", 0.1864, 0.4084, 0.9215], ["O", "8f", 0.2163, 0.4245, 0.2034]], "relaxed_in": "r²SCAN", "starting_structure": "a calculated one from the Materials Project"}, "ground_state": {"method": "r²SCAN", "program": "our DFT code", "energy_above_hull_meV_per_atom": 0, "magnetic_order_without_4f_moments": "none"}, "notes_on_the_results": {"notes": ["By Löwdin's projections, Sb's valence shell holds 1.68 s and 1.83 p electrons, of which the p orbital along the axis of Vzz holds 0.84 electrons, and the two across it 0.49 each on average. These counts move charge from anions to cations, so they compare only between sites with like neighbours, and to about 0.03 electron. In our tests such counts followed large changes of a gradient, but not always those of about 10%. In a few test crystals an s electron was worth about −19 mm/s of shift, and a p electron +1."]}, "run_times": {"this_property": ["Our DFT code, r²SCAN single point with electric field gradients (52 atoms, 60 k-points): 46 s on 16 vCPUs (AMD EPYC).", "Our DFT code, r²SCAN single point (52 atoms, 60 k-points): 70 s on 16 vCPUs (AMD EPYC).", "Together these used 31 vCPU-minutes."]}}